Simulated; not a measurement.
{"formula": "MoO3", "space_group": "Cmcm", "property": "Seebeck coefficient against doping and temperature", "of": {"carriers": "holes"}, "method": {"name": "Boltzmann equation at a constant relaxation time, on r²SCAN's bands with spin–orbit coupling and without rVV10", "program": "The DFT code and BoltzTraP2 26.3.1", "known_error": "In our tests on 18 doped crystals with gaps under 1 eV in r²SCAN, it missed 76 measured coefficients by 24 μV/K in the median, and nine in ten by under 100."}, "notes": ["BoltzTraP2 interpolated the bands from 299 k-points that symmetry leaves distinct, and misses further points near the edges by about 1 meV.", "The undoped values hang on the gap, and the coefficient above all on the assumption that electrons and holes have the same relaxation time.", "Each mass is that of one parabolic band with as many holes and the same conductivity or Seebeck coefficient. Those are of the holes alone, and count the undoped crystal's own among them.", "While one sign of carrier conducts, the coefficient depends on how the relaxation time changes with energy, and not on its length. The second set of values has scattering in proportion to the density of states, which in doped crystals missed measurements by more, nearly always falling short, and sometimes had the wrong sign.", "Doping only moves the Fermi level in the static crystal's bands, which is crude at 10²¹ per cm³. Phonon drag and polarons are left out, and whether the crystal can be so doped or so heated isn't calculated."], "caution": "Some of these results are doubtful; see the notes after them.", "values": {"net_doping_per_cm3": [1e+18, 1e+19, 1e+20, 1e+21], "seebeck_coefficient_microvolt_per_K": {"300 K": [565, 478, 280, 90], "600 K": [-219, -53, 314, 143], "900 K": [-171, -152, 112, 173]}, "seebeck_coefficient_with_scattering_by_density_of_states_microvolt_per_K": {"300 K": [-56, 461, 278, 89], "600 K": [-323, -336, 141, 139], "900 K": [-231, -237, -210, 145]}, "seebeck_coefficient_by_axis_microvolt_per_K": {"a": {"300 K": [557, 478, 281, 91], "600 K": [-230, -72, 314, 145], "900 K": [-181, -163, 98, 175]}, "b": {"300 K": [513, 460, 265, 80], "600 K": [-127, 29, 307, 135], "900 K": [-6, 25, 282, 292]}, "c": {"300 K": [573, 477, 280, 90], "600 K": [-205, -33, 315, 142], "900 K": [-159, -138, 126, 171]}}, "conductivity_over_relaxation_time_1e18_per_ohm_m_s": {"300 K": [0.018, 0.16, 1.6, 16], "600 K": [0.72, 0.56, 1.7, 16], "900 K": [3.3, 3.1, 2.7, 16]}, "conductivity_over_relaxation_time_by_axis_1e18_per_ohm_m_s": {"a": {"300 K": [0.027, 0.25, 2.5, 25], "600 K": [1.2, 0.88, 2.5, 25], "900 K": [5.4, 5.0, 4.2, 24]}, "b": {"300 K": [1.2e-05, 0.00011, 0.001, 0.009], "600 K": [0.00034, 0.00028, 0.00094, 0.0085], "900 K": [0.0011, 0.0011, 0.0013, 0.0098]}, "c": {"300 K": [0.027, 0.24, 2.4, 24], "600 K": [0.99, 0.78, 2.5, 24], "900 K": [4.5, 4.2, 3.8, 23]}}, "undoped_seebeck_coefficient_microvolt_per_K": {"300 K": -424, "600 K": -231, "900 K": -173}, "undoped_seebeck_coefficient_with_scattering_by_density_of_states_microvolt_per_K": {"300 K": -607, "600 K": -320, "900 K": -230}, "undoped_seebeck_coefficient_by_axis_microvolt_per_K": {"a": {"300 K": -438, "600 K": -242, "900 K": -183}, "b": {"300 K": -412, "600 K": -140, "900 K": -9}, "c": {"300 K": -406, "600 K": -219, "900 K": -161}}, "undoped_conductivity_over_relaxation_time_1e18_per_ohm_m_s": {"300 K": 0.013, "600 K": 0.75, "900 K": 3.4}, "undoped_conductivity_over_relaxation_time_by_axis_1e18_per_ohm_m_s": {"a": {"300 K": 0.022, "600 K": 1.2, "900 K": 5.5}, "b": {"300 K": 1.2e-05, "600 K": 0.00036, "900 K": 0.0011}, "c": {"300 K": 0.019, "600 K": 1.0, "900 K": 4.6}}, "undoped_carriers_of_each_sign_per_cm3": {"300 K": 1.1e+17, "600 K": 6.9e+18, "900 K": 3.3e+19}, "fermi_level_below_the_valence_band_top_eV": {"300 K": [-0.15, -0.09, -0.03, 0.07], "600 K": [-0.23, -0.2, -0.1, 0.06], "900 K": [-0.27, -0.26, -0.17, 0.03]}, "conductivity_mass_in_electron_masses": {"300 K": [1.7, 1.7, 1.7, 1.7], "600 K": [1.7, 1.7, 1.7, 1.8], "900 K": [1.8, 1.8, 1.8, 1.8]}, "seebeck_mass_in_electron_masses": {"300 K": [4.1, 4.1, 4.0, 3.2], "600 K": [3.3, 3.3, 3.2, 2.9], "900 K": [2.8, 2.8, 2.8, 2.6]}, "highest_power_factor_over_relaxation_time_1e10_W_per_m_K2_s": {"300 K": 17, "600 K": 34, "900 K": 48}, "doping_at_that_power_factor_per_cm3": {"300 K": 4e+20, "600 K": 8e+20, "900 K": 1e+21}, "seebeck_coefficient_at_that_power_factor_microvolt_per_K": {"300 K": 169, "600 K": 165, "900 K": 173}, "gap_of_these_bands_eV": 0.34}, "structure": {"cell": {"a": 3.744, "b": 14.083, "c": 3.725}, "sites": [["Mo", "4c", 0, 0.1058, 0.25], ["O", "4c", 0, 0.2239, 0.25], ["O", "4c", 0, 0.5847, 0.25], ["O", "4c", 0, 0.931, 0.25]], "relaxed_in": "r²SCAN+rVV10", "starting_structure": "a calculated one from the Materials Project"}, "ground_state": {"method": "r²SCAN+rVV10", "program": "dft", "energy_above_hull_meV_per_atom": 47, "magnetic_order": "none"}, "notes_on_the_results": {"notes": ["The undoped crystal's own electrons and holes change the coefficient by 10 μV/K or more up to 10¹⁸ per cm³ at 300 K, up to 10²⁰ at 600 K and up to 10²⁰ at 900 K, and the second set's often at heavier doping and lower temperature too. Those values, of which some even have their sign reversed, hang on the gap, and on giving electrons and holes the same relaxation time. r²SCAN usually makes a gap too narrow. HSE06 gives these bands a gap of 1.10 eV.", "The bands have a gap of 0.34 eV, against a gap of 0.34 eV without spin–orbit coupling.", "Within 0.3 eV of their top, the valence bands have maxima at the zone-boundary point k = (0.5, 0.5, 0.5) (one valley, shared by 2 bands). Here k is in the reciprocal axes of the conventional cell. Valleys with a barrier of under 15 meV between them count as one.", "The values without an axis are for grains of all orientations side by side. It can conduct under 5% as well along b as it does at best, so the coefficient there is of little use, and a few carriers of the other sign can set it.", "The highest power factor is sought among the dopings of 10¹⁷ to 10²¹ per cm³ that give the coefficient the carriers' own sign, and leave the Fermi level within 0.5 eV of the gap. At 900 K it is still rising at one of those limits.", "The remaining notes are on the crystal's structure and ground state.", "The crystal lies 47 meV per atom above another structure of this formula, in space group P2_1/c.", "In r²SCAN+rVV10, a gap as narrow as this crystal's is often half the real one, or less."]}, "run_times": {"this_property": ["r²SCAN single point, 2 runs (8 atoms): 6 s (100 k-points) and 7 s (384 k-points) on 4 vCPUs (AMD EPYC).", "r²SCAN single point with band energies, 3 runs (8 atoms, 280 k-points): from 6 s (bands at 11 k-points) to 14 s (bands at 215 k-points) on 4 vCPUs (AMD EPYC), summing to 28 s.", "r²SCAN+SOC single point with band energies, 4 runs (8 atoms, 196 k-points): from 8 s (bands at 54 k-points) to 11 s (bands at 79 k-points) on 16 vCPUs (AMD EPYC), summing to 38 s.", "BoltzTraP2, band interpolation and Boltzmann transport (8 atoms, 6 bands, 299 irreducible k-points): 14 s on 4 vCPUs (AMD EPYC).", "BoltzTraP2, band interpolation and search for valleys (8 atoms, 6 bands, 299 irreducible k-points): 12 s on 4 vCPUs (AMD EPYC).", "Together these used 15 vCPU-minutes."]}}